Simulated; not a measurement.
{"film": "amorphous In–Ga oxide (In:Ga = 3:1)", "defect": "one H in an oxygen vacancy", "method": "Plane-wave PAW DFT in VASP 6.6.1, with the potentials In_d, Ga_d_GW, Zn, O and H, at 450 eV, in a periodic amorphous cell of about 72 metal atoms, made self-consistent at the one k-point (¼, ¼, ¼). Each run begins with a rough one in PBEsol, which in a charged cell gives a BRMIX warning, as it starts from neutral atoms. Every run is a single point at a structure that r²SCAN relaxed in our DFT code, in a cell that a learned potential had quenched. A defect's structure is a minimum from a search about one site. It needn't be the lowest there, nor its charge the stable one. The cell has one defect for about 100 O, and a uniform background cancels any charge. Its O are matched to the perfect film's by the least movement, which also names any vacant site, and a distance from the defect is from the nearest of that site and its H. r²SCAN and LAK are meta-GGAs, and HSE06 is a screened hybrid. A shift is a core electron's binding energy, as XPS sees it, less its element's mean in the perfect cell. An initial-state shift has no hole, and is that of the depth of r²SCAN's 1s level, for the metals too. A shift with the hole comes from the cost in total energy of taking an electron from one atom's O 1s, In 3d, Ga 2p or Zn 2p shell and out of the cell, while the valence electrons relax, without spin, and the atoms and the other core electrons are held. That cost less the 1s level's depth is set against its mean over eight O, or two atoms of that metal, drawn at random from the perfect cell, and the difference is added to the initial-state shift. A defect's cell is aligned with the perfect one on the levels of the half of the atoms that lie furthest from the defect. The atoms described are any hydroxyl's O, the nearest metal to any H on metal and, where electrons are trapped, the nearby metal or pair of metals whose spheres gain most s electrons in r²SCAN. Beside an H, those must also match the metals that hold the electrons in our DFT code. If that leaves no O or no metal, the most changed one is added, which is that within 4 Å whose 1s level the defect moves most, up or down. In, Ga and Zn count as bonded to O within 2.65, 2.35 and 2.5 Å, and to H within 2.45, 2.2 and 2.25, and H to O within 1.3.", "film's_making": "The film is modelled by 8 cubic, periodic and stoichiometric cells of 180 atoms, with no surface and no hydrogen of their own. A learned potential cooled each from a melt, at 10 K/ps from 1,900 to 700 K, at no pressure. r²SCAN relaxed the cells to zero pressure, though a cube keeps a shear stress of about 1 GPa, and aged them: it put a vacancy (neutral, and +2) or a proton at each O, or a hydride beside each metal atom, relaxed, undid that and relaxed again, and kept any form that was over 0.04 eV lower with no O–O or metal–metal bond. A wider search can still find lower ones. A sputtered or ALD film isn't made so, and its structure may differ.", "known_errors": "An initial-state shift can have the wrong sign beside a defect: in our first 450 or so defects, r²SCAN's hole added 0.4 to 1.0 eV at a hydroxyl, and took 0.3 to 1.0 eV from a metal with trapped electrons, 0.2 ± 0.1 from a hydride's metal and 0.1 ± 0.2 from an O beside a vacancy. Beside a charged defect that was alone, with no free carriers, the shifts would be roughly 0.2 eV higher for each positive charge and lower for each negative one, which can be 100% of them, and that isn't added. The few drawn atoms leave the zero of the shifts with a hole unsure by about 0.04 eV, or 8% of a shift of 0.5 eV. In five defects' cells, a cutoff of 600 eV or four k-points moved r²SCAN's shifts by at most 0.01 eV, or 2% of their mean size. Between gases, such shifts were within about 5% of those of PySCF with all electrons, though each metal had only two or three gases. No larger cell was tried, and no second code has repeated a film.", "lab_check": "Against hydroxyls' measured O 1s shifts in eight crystalline hydroxides and oxyhydroxides, r²SCAN's were 14% (0.16 eV) off on average, mostly too small, which passes our bar of 25%. LAK's and HSE06's were 12% off. In amorphous InGaZnO₄, ZnGa₂O₄ and ZnAl₂O₄, seven separations of O 1s from a metal's line, less the same in that metal's own oxide, were 92% (0.23 eV) off in r²SCAN, which misses that bar, though the sources themselves scatter by 0.1 to 0.3 eV. The shifts of metal–metal bonds in GaSe and InSe had the right sign and were 33% too small, but are too few for a test. No shift at a vacancy or a hydride was checked.", "series": "XPS shifts: single H atoms in oxygen vacancies in amorphous In–Ga oxide (In:Ga = 3:1)", "cell": {"name": "cell 4, site 170", "atoms_with_no_defect": "In54 Ga18 O108", "side_Å": 13.26, "film's_density_g/cm³": 6.51}, "charge": "−1", "hydrogen_is": "H on metal", "metals_about_the_vacant_site_in_the_perfect_film": "In3", "atoms_within_4_Å_of_the_defect_or_described_below,_by_their_numbers_in_this_cell,_xyz_in_Å": "the vacant site: 0.54 -0.28 2.17; H 179: 0.00 0.00 0.00; In 12: 1.58 -0.92 1.74; In 20: -1.27 0.94 1.00; In 23: -0.51 -1.22 3.55; In 27: 1.26 1.38 -1.11; In 35: -0.79 -1.23 -1.63; O 114: -2.28 -0.55 -0.30; O 76: 0.47 2.35 0.59; O 160: 2.51 0.09 0.10; O 113: 1.00 -0.32 -2.35; O 112: 0.72 -2.58 -0.64; O 98: 3.03 -0.43 3.37; O 121: -2.20 -0.10 2.64; O 123: -0.58 2.14 -1.84; O 170: 1.87 -2.97 2.30; O 128: 0.01 0.33 5.11; O 117: -1.36 -2.91 2.18; O 102: 0.99 -2.28 4.86; O 93: -0.49 2.81 3.20; In 5: 2.84 -1.64 -1.42; O 83: -1.90 0.03 -3.05; In 2: -2.86 -1.87 1.13; O 125: -2.43 2.64 0.92; In 24: 0.43 -3.92 1.24; In 19: 2.16 -0.64 5.55; In 42: 3.84 1.44 2.78; O 77: 2.37 2.74 3.53; In 0: 0.65 2.39 4.86; In 25: -1.05 3.68 -0.52", "about_this_form": ["This form is a minimum in r²SCAN, but not in HSE06. Relaxing it in HSE06 in our DFT code led to another structure, with a move of 0.5 Å and a formation energy about 0.2 eV lower. All values here, HSE06's included, are at r²SCAN's structure.", "A wider search in r²SCAN has since found a lower form at this site and charge.", "In r²SCAN this form's highest filled level lies over the conduction edge or within 0.3 eV of it, so in a larger cell the band may take its electrons.", "Its H is bonded as at charge +1, and metals nearby trap the two further electrons. Except in Ga-rich films with no In, such forms nearly always lie over their site's form at +1 in HSE06, even with the Fermi level at the conduction edge."], "atoms": [{"line": "O 1s of atom 93", "is": "the most changed O within 4 Å", "neighbours_(and_how_many_O_each_metal_has)": "In at 2.06 Å (6 O), In at 2.11 Å (6 O), In at 2.13 Å (6 O)", "from_the_defect_Å": 3.42, "in_the_perfect_film": "In at 2.10 Å (6 O), In at 2.17 Å (6 O), In at 2.17 Å (6 O), In at 2.30 Å (6 O)", "moved_from_there_Å": 0.15, "initial-state_shift_in_r²SCAN_eV": -0.63, "of_which_the_change_from_the_perfect_film_eV": -0.41, "shift_with_the_hole_eV": {"r²SCAN": -0.72, "LAK": -0.73, "HSE06": -0.74}}, {"line": "In 3d of atom 20", "is": "the nearest metal to an H on metal", "neighbours": "O at 2.06, 2.16, 2.23 and 2.27 Å; H at 1.87 Å; nearest metal In at 3.13 Å", "from_the_defect_Å": 1.87, "in_the_perfect_film": "O at 2.10, 2.14, 2.18, 2.18, 2.22 and 2.30 Å; nearest metal In at 3.22 Å", "moved_from_there_Å": 0.65, "initial-state_shift_in_r²SCAN_eV": 0.36, "of_which_the_change_from_the_perfect_film_eV": 0.85, "shift_with_the_hole_eV": {"r²SCAN": 0.06, "LAK": 0.05, "HSE06": 0.05}}, {"line": "In 3d of atom 12", "is": "a metal with a share of the trapped electrons", "neighbours": "O at 2.13, 2.14 and 2.24 Å; nearest metal In at 2.78 Å", "from_the_defect_Å": 1.3, "in_the_perfect_film": "O at 2.06, 2.06, 2.11, 2.14 and 2.33 Å; nearest metal In at 3.08 Å", "moved_from_there_Å": 0.82, "s_electrons_gained_in_r²SCAN": 0.16, "initial-state_shift_in_r²SCAN_eV": 0.4, "of_which_the_change_from_the_perfect_film_eV": 0.72, "shift_with_the_hole_eV": {"r²SCAN": -0.28, "LAK": -0.28, "HSE06": -0.3}}, {"line": "In 3d of atom 23", "is": "a metal with a share of the trapped electrons", "neighbours": "O at 2.18, 2.23, 2.25, 2.26 and 2.34 Å; nearest metal In at 2.78 Å", "from_the_defect_Å": 1.97, "in_the_perfect_film": "O at 2.07, 2.18, 2.19, 2.25, 2.26 and 2.27 Å; nearest metal In at 3.24 Å", "moved_from_there_Å": 0.16, "s_electrons_gained_in_r²SCAN": 0.1, "initial-state_shift_in_r²SCAN_eV": 0.22, "of_which_the_change_from_the_perfect_film_eV": 0.38, "shift_with_the_hole_eV": {"r²SCAN": -0.33, "LAK": -0.34, "HSE06": -0.38}}], "other_atoms_within_4_Å": {"columns": "the atom (and its neighbours), its distance from the defect in Å, its initial-state shift in r²SCAN, and the change in that from the perfect film, in eV", "rows": ["In 27 (5 O and 1 H, was 5 O) 2.18 -0.13 -0.17", "In 35 (5 O and 1 H, was 5 O) 2.19 -0.10 -0.08", "O 114 (In3) 2.37 -0.29 -0.12", "O 76 (In4) 2.47 -0.19 -0.11", "O 160 (In4) 2.51 0.13 0.02", "O 113 (In3Ga) 2.58 0.03 -0.14", "O 112 (In4) 2.75 -0.03 -0.14", "O 98 (In4, was In3) 2.77 0.32 0.36", "O 121 (In4) 2.79 0.61 0.39", "O 123 (In2Ga) 2.88 -0.20 -0.03", "O 170 (In3) 3.00 -0.74 -0.20", "O 128 (In4) 3.05 0.00 0.13", "O 117 (In4) 3.24 0.11 -0.03", "O 102 (In4) 3.38 0.15 0.00", "In 5 (7 O, was 6 O) 3.57 0.40 0.12", "O 83 (In2Ga) 3.59 -0.04 -0.20", "In 2 (5 O) 3.60 -0.36 -0.14", "O 125 (In4) 3.71 -0.21 0.10", "In 24 (6 O, was 5 O) 3.76 -0.09 -0.14", "In 19 (6 O) 3.77 0.04 0.17", "In 42 (5 O) 3.77 0.06 0.02", "O 77 (In3Ga) 3.79 0.08 -0.06", "In 0 (6 O) 3.80 -0.08 -0.09", "In 25 (6 O) 3.86 -0.59 -0.06"]}, "initial-state_shifts_in_r²SCAN_of_the_cell's_107_O": {"mean_change_from_the_perfect_film_of_the_16_within_4_Å_eV": -0.03, "greatest_eV": {"here": 0.67, "at_the_same_sites_in_the_perfect_film": 0.73}, "number_over_+0.8_eV": {"here": 0, "at_the_same_sites_in_the_perfect_film": 0}}, "rough_addition_to_the_shifts_beside_the_defect_if_it_were_alone,_with_no_background_or_free_carriers,_as_a_point_charge_in_the_film's_calculated_static_permittivity_eV": -0.17, "mean_seconds_for_one_hole_on_16_vCPUs,_with_the_last_two_starting_from_r²SCAN's_orbitals": {"the start in PBEsol": 246, "r²SCAN": 342, "LAK": 538, "HSE06": 2353}, "run_times": ["r²SCAN ground state, with core levels and field gradients, in VASP, 2 runs (180 atoms): 552 to 604 s each on 16 vCPUs (AMD EPYC).", "single points with a core hole in r²SCAN, then LAK, then HSE06, in VASP, 4 runs (180 atoms): 3,293 to 3,984 s each on 16 vCPUs (AMD EPYC, Intel Xeon).", "LAK ground state, with core levels and field gradients, in VASP (180 atoms): 824 s on 16 vCPUs (AMD EPYC).", "HSE06 ground state, with core levels and field gradients, in VASP (180 atoms): 3,038 s on 16 vCPUs (AMD EPYC)."]}